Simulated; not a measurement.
{"material": "amorphous La₄₄Hf₂₈Sr₂₈ oxide", "nominal_atomic_percent": {"Hf": 11.2, "La": 17.6, "O": 60.0, "Sr": 11.2}, "how_its_cells_were_made": "The learned potential PET-MAD-S 1.6 cooled 6 melts of about 102 atoms (starting temperature 4400 to 4500 K) at 97 to 99 K/ps, with its pressure corrected to DFT's, to 45% of their starting temperature, and then to 300 K in a few ps. VASP, in r²SCAN+rVV10 without spin, then relaxed each glass's atoms and volume at 0 K. Springs kept the hot anions from pairing. So fast a quench leaves more disorder than a real glass has, and the composition may really crystallise or unmix.", "cell": "Number 5 of 6. One cell's values scatter about the glass's.", "atoms_in_the_cell": {"Hf": 12, "La": 18, "O": 63, "Sr": 12}, "structure": {"method": "A learned potential's quench, last relaxed in r²SCAN+rVV10 by our DFT code.", "cubic_cell_side_angstrom": 11.796, "positions_angstrom": {"Hf": [[5.94, 4.61, 6.8], [2.85, 1.09, 6.0], [8.35, 11.78, 9.28], [4.66, 7.94, 11.67], [4.16, 2.19, 0.19], [0.32, 4.82, 3.05], [8.07, 2.56, 0.19], [10.94, 0.73, 7.11], [2.3, 8.23, 9.89], [5.77, 7.64, 5.72], [8.38, 8.62, 2.63], [11.36, 5.85, 9.54]], "La": [[2.53, 10.64, 0.47], [10.65, 7.22, 4.86], [5.33, 1.87, 8.77], [8.95, 3.34, 8.56], [8.12, 6.96, 8.27], [11.79, 7.89, 0.61], [0.22, 10.51, 4.13], [5.19, 10.04, 8.3], [2.2, 1.73, 2.76], [10.41, 2.03, 3.47], [10.93, 9.38, 8.69], [10.77, 11.24, 0.59], [11.72, 2.76, 11.24], [5.86, 2.31, 3.22], [2.76, 5.13, 0.37], [7.83, 1.06, 5.83], [6.3, 6.01, 2.74], [2.49, 7.81, 6.41]], "O": [[7.19, 2.97, 6.9], [4.5, 9.16, 5.97], [6.19, 0.38, 4.49], [6.93, 10.6, 10.07], [9.85, 9.21, 3.99], [1.13, 1.62, 6.93], [2.27, 11.65, 4.61], [9.86, 9.0, 1.18], [3.58, 6.65, 10.15], [1.03, 8.36, 4.74], [6.79, 0.2, 7.86], [6.89, 4.91, 8.65], [0.91, 7.13, 8.8], [4.63, 6.26, 6.84], [7.47, 4.18, 1.26], [1.88, 5.61, 6.32], [10.05, 5.35, 8.05], [9.98, 2.51, 6.46], [4.18, 3.38, 1.91], [0.54, 4.07, 9.24], [2.13, 2.79, 0.36], [3.87, 9.53, 10.55], [5.94, 4.34, 4.68], [2.18, 5.44, 2.62], [7.36, 10.17, 1.95], [0.3, 10.89, 7.47], [3.67, 2.23, 4.63], [0.84, 9.48, 10.56], [2.42, 7.78, 0.29], [11.44, 6.67, 2.54], [0.06, 0.53, 2.55], [8.18, 2.4, 3.87], [3.87, 0.33, 7.53], [8.67, 6.52, 3.46], [4.07, 0.75, 10.51], [9.32, 3.86, 10.94], [7.27, 6.17, 6.22], [0.94, 3.15, 4.1], [9.33, 11.19, 7.58], [6.93, 8.52, 4.25], [9.81, 8.17, 7.0], [4.77, 6.22, 0.93], [0.98, 9.74, 1.89], [4.55, 6.99, 4.13], [6.21, 1.79, 0.69], [3.85, 0.5, 1.56], [10.25, 1.37, 8.98], [0.2, 5.63, 11.47], [7.62, 1.78, 10.08], [9.99, 7.32, 10.16], [4.44, 3.63, 10.6], [0.71, 0.46, 11.3], [6.23, 7.65, 10.45], [10.35, 0.2, 5.17], [11.14, 3.72, 1.76], [4.36, 3.43, 7.33], [9.66, 10.6, 10.32], [9.51, 1.45, 0.91], [2.77, 9.23, 8.25], [10.86, 4.9, 4.62], [4.46, 9.27, 1.42], [6.79, 8.66, 7.3], [7.53, 7.32, 1.24]], "Sr": [[5.9, 11.2, 0.35], [8.18, 8.82, 11.23], [9.46, 5.59, 1.1], [3.43, 4.69, 4.66], [8.55, 4.5, 5.0], [2.65, 7.83, 2.8], [2.94, 4.95, 8.51], [5.25, 10.22, 3.61], [1.95, 11.69, 9.09], [8.46, 9.76, 5.87], [6.24, 5.23, 10.94], [0.21, 3.93, 6.56]]}}, "density": {"method": "The volume that VASP's r²SCAN+rVV10 gave after the learned potential's quench.", "known_error": "It was 4% from the measured density (root mean square) in 45 oxide glasses and dense films.", "g_per_cm3": 6.78}, "thermal_conductivity": {"method": "Calculated by the harmonic theory of Allen and Feldman, in r²SCAN+rVV10 without spin, by our plane-wave PAW DFT code. That relaxed the cell's atoms again at its volume, to 0.003 eV/Å, and found its force constants by perturbation theory, at 500 eV and Γ. They were interpolated to 4×4×4 wavevectors, with the long-ranged forces of the Born charges. A mode's diffusivity sums its couplings to the others by the heat flux, and we gave that sum's delta function a Gaussian's standard deviation of 0.81 meV, which is four spacings of the lower half of the modes. The modes have Bose–Einstein statistics, and the structure is frozen at every temperature. Anharmonicity, the long free paths of sound waves, any electrons' heat and a film's interfaces are left out.", "known_error": "It usually reads low, and it failed its check on films. For about 55 bulk oxide glasses at room temperature, it gave a median 0.8 of the measured value, and 0.65 to 1.1 for eight in ten. About a quarter of those were measured as diffusivities, which we multiplied by our own heat capacities. For 19 oxide and nitride films the median was 0.8 too, but that range was 0.5 to 1.6, and it predicted the changes between one laboratory's films no better than assuming none. In–Zn and In–Ga–Zn oxides read 0.45 to 0.75, and no oxide of Hf or Zr could be checked. Other temperatures are nearly unchecked, and the cold values can be much lower still, as Si₃N₄'s was at 100 K.", "at_300_k_w_per_m_k": 0.737, "along_x_y_and_z_at_300_k_w_per_m_k": [0.724, 0.788, 0.7], "by_temperature_w_per_m_k": {"100 K": 0.426, "150 K": 0.556, "200 K": 0.643, "250 K": 0.699, "300 K": 0.737, "400 K": 0.782, "500 K": 0.805, "600 K": 0.818}}, "dielectric_response": {"method": "Perturbation theory in r²SCAN+rVV10 by our DFT code, on a shifted 2×2×2 mesh, with the ions' part from the harmonic modes at Γ. One soft mode can dominate that part in a cell.", "known_error": "These weren't themselves checked against measurements. In 356 oxide cells both constants were a median 2% above those of a method in VASP, whose static constant erred by about 25% against measured oxides. That one was 1.6 to 1.8 times too high for five of nine films with much La or Zr, and only 0.4 to 0.6 of the four highest measured constants, those of Nb₂O₅, SrTa₂O₆, LaLuO₃ and a bismuth borate.", "electronic_dielectric_constant": 4.05, "static_dielectric_constant": 20.8, "mean_born_charges_e": {"Hf": 4.51, "La": 4.08, "O": -2.5, "Sr": 2.52}}, "run_times": ["r²SCAN+rVV10 relaxation, perturbation theory with a field and Allen–Feldman sums in our DFT code (105 atoms): 1,131 s on 16 vCPUs (AMD EPYC)."]}